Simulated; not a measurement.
{"formula": "Co6Si2B", "space_group": "P-62m", "property": "surface energy and work function", "of": {"face": "(1 1 -2 0)", "terminations": ["Co, with 2 Co at 0.27 Å beneath it as cut", "2 Co, with Si2B at 0.79 Å beneath it as cut"]}, "method": {"name": "r²SCAN on a slab", "program": "dft", "known_error": "In our r²SCAN tests on four faces of Fe and Ni, work functions were 0.25 to 1.0 eV too low, and Fe's mean surface energy matched measurement; other magnets' are untested."}, "notes": ["The slab was started in the crystal's magnetic order, and no other was tried at the face.", "The surface stress is rough: in our test on one face of a metal, it went from 0.8 to 1.9 N/m with the mesh and the thickness.", "The moments are sizes, for each element's outermost atoms, however deep those lie. Each is within a sphere whose radius is about 0.4 of its atom's shortest bond, so a change in that bond at the face changes the value by that alone.", "The cut breaks 33.9 Co–Co (2.52 to 2.69 Å), 27.1 Co–Si (2.32 to 2.48 Å) and 3.4 Co–B (2.47 Å) bonds per nm², for the two new faces together.", "The slab's two sides differ, so its energy and stress are their means, and any pair of numbers is in the order of the terminations.", "The slab is bare and stoichiometric. A learned potential (PET-OMat) chose its cut and starting positions, from which r²SCAN relaxed it, with its middle held. A reconstruction may have been missed, and no other thickness was tried.", "The remaining notes are on the crystal's structure and ground state.", "r²SCAN puts the magnetic metals Cr, Fe and Co too low in energy beside many of their compounds, so one that has been made can seem unstable, most of all where that element is among its competing phases.", "r²SCAN can give a metal moments that are too large, or that the real one lacks, and can choose the wrong order."], "caution": "The crystal's structure or ground state is in some doubt; see the notes after the results.", "structure": {"cell": {"a": 6.212, "c": 2.705}, "sites": [["Co", "3f", 0.244, 0, 0], ["Co", "3g", 0.6073, 0, 0.5], ["Si", "2c", "1/3", "2/3", 0], ["B", "1b", 0, 0, 0.5]], "relaxed_in": "r²SCAN", "starting_structure": "a calculated one from the Alexandria database", "slab": {"atoms": 36, "thickness_A": 12.3, "surface_cell": {"a": 2.71, "b": 10.9, "gamma": 90.0}}}, "values": {"mean_surface_energy_J_per_m2": 2.33, "work_function_eV": [4.57, 4.54], "mean_tensile_surface_stress_averaged_over_directions_N_per_m": 2.2, "outer_atoms_move_out_from_slab_middle_A": [{"Co": -0.06}, {"Co": -0.05}], "moment_within_spheres_of_topmost_atoms_μB": [{"Co": 1.61}, {"Co": 1.54}], "their_moment_within_spheres_in_the_crystal_μB": [{"Co": 1.4}, {"Co": 1.2}]}, "ground_state": {"method": "r²SCAN", "program": "dft", "energy_above_hull_meV_per_atom": 44, "magnetic_order": "antiferromagnetic"}, "notes_on_the_results": {"notes": ["The remaining notes are on the crystal's structure and ground state.", "In its magnetic order, a distortion strains the crystal by up to 1.3% and shifts atoms by up to 0.09 Å, which is averaged out in the structure that is given."]}, "run_times": {"this_property": ["The learned potential PET-OMat, first guess at the structure, which DFT may not use (18 atoms): 18 s on 4 vCPUs (AMD EPYC).", "The learned potential PET-OMat, screening and relaxations of candidate slabs, 5 runs: from 49 s to 2.4 min (both of those: at most 96 atoms, 1 face) on 16 vCPUs, summing to 7.2 min.", "r²SCAN relaxation in a fixed cell, 4 runs (spin-polarised, cell with vacuum): from 69 s (18 atoms, 84 k-points, 6 steps) to 7.8 min (72 atoms, 24 k-points, 7 steps) on 16 vCPUs (AMD EPYC), summing to 17 min.", "r²SCAN single point, 5 runs (spin-polarised): from 58 s (18 atoms, 1,080 k-points) to 6.4 min (72 atoms, 45 k-points, cell with vacuum) on 16 vCPUs (AMD EPYC), summing to 13 min.", "r²SCAN single point, 2 runs (18 atoms, spin-polarised): 5 s (1,100 k-points) and 5 s (1,080 k-points) on one H100 GPU.", "Together these used 10 vCPU-hours and 10 s of an H100.", "These runs were for 4 cuts of its faces together."]}}